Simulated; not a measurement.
{"formula": "La2YHfAs4", "space_group": "P2/m", "property": "surface energy and work function", "of": {"face": "(1 0 -1)", "terminations": ["As, with LaY at 0.15 Å beneath it as cut", "LaHfAs2, with As at 2.78 Å beneath it as cut"]}, "method": {"name": "r²SCAN+rVV10 on a slab", "program": "dft", "known_error": "In our r²SCAN tests, work functions were 0.2 eV too low on average and up to 0.7 (37 faces of 16 crystals), and five elements' mean surface energies within 21% of measurement; compounds' are untested."}, "notes": ["The surface stress is rough: in our test on one face of a metal, it went from 0.8 to 1.9 N/m with the mesh and the thickness.", "The cut breaks 5.8 La–As (2.99 to 3.08 Å), 2.9 Hf–As (2.78 Å) and 2.9 Y–As (2.88 Å) bonds per nm², for the two new faces together.", "The slab's two sides differ, so its energy and stress are their means, and any pair of numbers is in the order of the terminations.", "The slab is bare and stoichiometric. A learned potential (PET-OMat) chose its cut and starting positions, from which r²SCAN+rVV10 relaxed it, with its middle held. A reconstruction may have been missed, and no other thickness was tried.", "The values leave out spin–orbit coupling."], "caution": "Some of these results are doubtful; see the notes after them.", "structure": {"cell": {"a": 7.157, "b": 4.124, "c": 7.212, "beta": 109.13}, "sites": [["La", "1a", 0, 0, 0], ["La", "1e", 0.5, 0.5, 0], ["Y", "1f", 0, 0.5, 0.5], ["Hf", "1g", 0.5, 0, 0.5], ["As", "2m", 0.2531, 0, 0.7279], ["As", "2n", 0.2687, 0.5, 0.2779]], "relaxed_in": "r²SCAN+rVV10", "starting_structure": "a calculated one from the Alexandria database", "slab": {"atoms": 24, "thickness_A": 17.6, "surface_cell": {"a": 4.12, "b": 8.33, "gamma": 90.0}}}, "values": {"mean_surface_energy_J_per_m2": 0.86, "work_function_eV": [3.14, 3.47], "mean_tensile_surface_stress_averaged_over_directions_N_per_m": 1.3, "outer_atoms_move_out_from_slab_middle_A": [{"As": -0.02}, {"As": 0.1, "Hf": -0.28, "La": -0.03}]}, "ground_state": {"method": "r²SCAN+rVV10", "program": "dft", "energy_above_hull_meV_per_atom": 20, "magnetic_order": "none"}, "notes_on_the_results": {"notes": ["Those differ slightly, which adds to the error of any difference between the runs, and can by itself fail a check."]}, "run_times": {"this_property": ["The learned potential PET-OMat, first guess at the structure, which DFT may not use (8 atoms): 12 s on 4 vCPUs (AMD EPYC).", "The learned potential PET-OMat, screening and relaxations of candidate slabs, 3 runs (at most 112 atoms): from 29 s (1 face) to 88 s (13 faces) on 16 vCPUs (Intel Xeon), summing to 2.6 min.", "r²SCAN+rVV10 relaxation in a fixed cell, 3 runs (cell with vacuum): from 39 s (32 atoms, 25 k-points, 4 steps) to 54 s (24 atoms, 45 k-points, 4 steps) on 16 vCPUs, summing to 2.3 min.", "r²SCAN+rVV10 single point, 5 runs: from 19 s (8 atoms, 1,127 k-points) to 75 s (32 atoms, 49 k-points, cell with vacuum) on 16 vCPUs, summing to 4.2 min.", "r²SCAN+rVV10 single point (32 atoms, 56 k-points, cell with vacuum): 6.8 min on 16 vCPUs (Intel Xeon).", "Together these used 4.2 vCPU-hours.", "These runs were for 3 cuts of its faces together."]}}